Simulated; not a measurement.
{"material": "amorphous Ta₀.₇Si₀.₃O₂.₃₅ on monolayer MoS₂", "family": "amorphous insulators on monolayer channels", "design": {"channel": "MoS2", "host": "Ta", "guest": "Si", "share": 0.3, "nitrogen": 0}, "what": "one periodic stack of amorphous Ta₀.₇Si₀.₃O₂.₃₅ and monolayer MoS₂, with two interfaces", "formula": "Mo12Ta24H8O84S24Si10", "method": "A stack is periodic, with one perfect trigonal prismatic sheet of 12 formula units between the two faces of a film of the insulator. The film was melted and quenched alone by the learned potential PET-MAD, with every mass set to 25 u, and four hydrogens on each face, which extra anions balance (two H₂O in an oxide). Restraints kept it within 21 Å, the anions apart, and each hydrogen on an anion near its face. That potential, with D3's dispersion, laid the sheet on the film and set the stack's height. Then r²SCAN+rVV10 relaxed its atoms for up to about eight steps at Γ, and r²SCAN at one other k-point lined up the sheet and the film's middle by the potentials at their atoms. The insulator's edges are medians over 6 cells of the glass alone, which PET-MAD quenched and r²SCAN relaxed. They are from PBE0 with 1/ε∞ of exact exchange, in one snapshot of PET-MAD's zero-point and 300 K vibrations. The sheet is cut from the 2H crystal, as r²SCAN+rVV10 relaxes that. Its edges are the free sheet's in HSE06, each moved as spin–orbit coupling moves r²SCAN's. The code is our DFT code, but for the crystal, the spin–orbit shifts and the glass's ε∞, which are VASP's.", "check_against_measurements": {"summary": "This method failed its check, against 20 barriers for holes by photoemission on MoS₂ and WS₂ of one or more layers. A change of insulator was 1.31 eV off (root mean square), where 0.5 was allowed and predicting no change gives 1.28. The values were 1.0 eV off, and the worst, one each of TiO₂ and ZnO, 2.5 eV. Three changes of channel on silica were 0.95 eV off, against 0.57. Six conduction edges by internal photoemission were from 0.4 eV too low to 1.4 eV too high. These figures are from before hydrogen was tethered to the anions in the melt. The channel's gap, which the barrier for electrons subtracts, is unchecked, as are the density, the permittivity and the bonds.", "properties": {}}, "caveats": ["The barriers rest on the dipoles of the film's faces, which the potential and the assumed amount of hydrogen set, and the standard errors leave that out. The potential feels no long-range field, and nothing keeps a film unpolarised. So a stack's barriers are for the film's middle, between faces whose own can differ by 2 eV. An insulator that is grown on a sheet may meet it quite differently, and its screening of the sheet's gap isn't included.", "A stack has a gap if r²SCAN gives it over 0.3 eV at its one k-point. The others are averaged in, and the mean is unsound if they are the majority.", "By our own rule, a cell is partly crystallised if its cations' strongest Bragg peak is over half a perfect crystal's. Glassy ones have 0.15 to 0.4 of it, and some lie between.", "The hybrid's gaps of these glasses can miss those of real films by about 2 eV either way. Silica's is 9.9 eV against a measured 8.9 (Afanas'ev and Stesmans, 2000).", "The quick quench leaves defects in some films, such as molecules of water, or silicon with under four anions."], "this_stack": {"electron_barrier_ev": 1.295, "hole_barrier_ev": 2.793, "r2scan_gap_at_one_k_point_ev": 2.043}, "mean_of_all_stacks": {"electron_barrier_ev": 1.301, "hole_barrier_ev": 2.797, "percent_with_a_gap": 100.0}, "partly_crystallised": false, "strongest_bragg_peak_of_the_cations": 0.213, "closest_pair_across_without_hydrogen": {"atoms": "S–O", "angstrom": 2.98}, "hydrogens_on_no_anion": 0, "oxygens_with_two_or_more_hydrogens": 2, "silicons_with_under_four_anions": 0, "quench_ps": 13.8, "structure_from_learned_potential": {"lattice_angstrom": [[11.0, 0.0, 0.0], [-5.5, 9.526, 0.0], [0.0, 0.0, 25.663]], "sites_fractional": [["Mo", 0.1636, 0.6757, 0.062], ["S", 0.8305, 0.3422, 0.0024], ["S", 0.8317, 0.3433, 0.1229], ["Mo", 0.33, 0.0089, 0.0618], ["S", 0.9973, 0.6757, 0.0011], ["S", 0.9969, 0.6782, 0.1218], ["Mo", 0.1638, 0.1751, 0.0616], ["S", 0.8305, 0.8427, 0.0008], ["S", 0.8315, 0.8428, 0.1223], ["Mo", 0.3308, 0.5085, 0.0616], ["S", 0.9977, 0.1759, 0.0012], ["S", 0.9982, 0.1754, 0.1225], ["Mo", 0.4971, 0.8427, 0.0625], ["S", 0.1637, 0.5086, 0.0014], ["S", 0.1649, 0.5091, 0.1222], ["Mo", 0.4971, 0.3413, 0.0619], ["S", 0.1645, 0.0095, 0.0009], ["S", 0.1634, 0.0091, 0.1221], ["Mo", 0.6647, 0.6761, 0.0619], ["S", 0.3308, 0.3417, 0.0011], ["S", 0.3304, 0.3419, 0.1224], ["Mo", 0.8316, 0.0093, 0.0618], ["S", 0.4978, 0.6767, 0.0014], ["S", 0.4973, 0.6756, 0.1221], ["Mo", 0.6632, 0.1755, 0.0628], ["S", 0.3308, 0.8426, 0.0017], ["S", 0.3299, 0.8427, 0.1229], ["Mo", 0.8309, 0.5096, 0.0621], ["S", 0.4973, 0.175, 0.0012], ["S", 0.4956, 0.1747, 0.1225], ["Mo", 0.9974, 0.8435, 0.0612], ["S", 0.6643, 0.5087, 0.0013], ["S", 0.6638, 0.509, 0.1225], ["Mo", 0.9979, 0.3416, 0.0622], ["S", 0.663, 0.0102, 0.0027], ["S", 0.6657, 0.0093, 0.1228], ["O", 0.6971, 0.7364, 0.5409], ["O", 0.6126, 0.8087, 0.4219], ["Ta", 0.8827, 0.7662, 0.568], ["O", 0.2374, 0.0925, 0.5141], ["O", 0.9874, 0.8496, 0.5128], ["Si", 0.9134, 0.0032, 0.3108], ["O", 0.6713, 0.9844, 0.7933], ["Ta", 0.2708, 0.2732, 0.5291], ["Si", 0.8105, 0.3709, 0.3511], ["O", 0.4738, 0.2904, 0.7482], ["O", 0.4398, 0.1741, 0.6471], ["Ta", 0.942, 0.7283, 0.3534], ["O", 0.6383, 0.2942, 0.3493], ["O", 0.5409, 0.8205, 0.5732], ["Ta", 0.0555, 0.2378, 0.6443], ["O", 0.5522, 0.2239, 0.2403], ["Ta", 0.4829, 0.2401, 0.3063], ["O", 0.9751, 0.3167, 0.6075], ["O", 0.1355, 0.3524, 0.7038], ["O", 0.3133, 0.7166, 0.3897], ["O", 0.4694, 0.029, 0.569], ["O", 0.8902, 0.2465, 0.7532], ["O", 0.4422, 0.4334, 0.5523], ["O", 0.7149, 0.3218, 0.6052], ["O", 0.6341, 0.1091, 0.6942], ["O", 0.3264, 0.2323, 0.3479], ["O", 0.1558, 0.3584, 0.5231], ["Ta", 0.1258, 0.7327, 0.6526], ["Si", 0.5361, 0.5766, 0.8122], ["O", 0.3204, 0.7593, 0.2849], ["O", 0.8601, 0.3624, 0.4091], ["O", 0.0189, 0.8048, 0.6249], ["O", 0.3858, 0.5901, 0.6348], ["O", 0.3763, 0.0411, 0.3072], ["O", 0.3813, 0.0444, 0.7776], ["Ta", 0.5226, 0.6716, 0.6914], ["O", 0.284, 0.9486, 0.4111], ["O", 0.0967, 0.887, 0.8009], ["O", 0.6285, 0.6453, 0.6351], ["O", 0.2862, 0.7488, 0.8135], ["O", 0.6407, 0.862, 0.6971], ["O", 0.5608, 0.585, 0.7492], ["Si", 0.1855, 0.5144, 0.5078], ["O", 0.5454, 0.6952, 0.3267], ["O", 0.2751, 0.4466, 0.3758], ["Ta", 0.3226, 0.8742, 0.3471], ["O", 0.7095, 0.0899, 0.4272], ["O", 0.8823, 0.9375, 0.5956], ["O", 0.1321, 0.4877, 0.787], ["O", 0.8538, 0.2808, 0.312], ["O", 0.5669, 0.9851, 0.2342], ["O", 0.7162, 0.9751, 0.8952], ["Ta", 0.22, 0.8429, 0.7703], ["O", 0.9046, 0.0878, 0.6776], ["Ta", 0.5936, 0.1418, 0.6223], ["O", 0.9998, 0.5483, 0.6389], ["O", 0.1003, 0.2419, 0.7983], ["O", 0.8873, 0.98, 0.7699], ["Ta", 0.1863, 0.5722, 0.2683], ["O", 0.959, 0.9878, 0.8618], ["Ta", 0.906, 0.4443, 0.5736], ["Ta", 0.1513, 0.9347, 0.4596], ["O", 0.3908, 0.5751, 0.8245], ["Ta", 0.4518, 0.2437, 0.8191], ["O", 0.667, 0.7193, 0.8372], ["O", 0.8531, 0.2477, 0.8827], ["O", 0.4923, 0.9074, 0.4788], ["O", 0.7747, 0.9401, 0.3462], ["O", 0.0839, 0.5514, 0.5405], ["O", 0.5152, 0.9525, 0.3688], ["Ta", 0.0768, 0.0601, 0.8017], ["O", 0.1472, 0.5152, 0.4474], ["O", 0.2258, 0.8369, 0.5068], ["O", 0.866, 0.5344, 0.3356], ["O", 0.2665, 0.1564, 0.839], ["O", 0.0303, 0.2412, 0.4263], ["O", 0.527, 0.4364, 0.8377], ["O", 0.0738, 0.3628, 0.2517], ["O", 0.2741, 0.7732, 0.6086], ["O", 0.8389, 0.0655, 0.5046], ["O", 0.6451, 0.6821, 0.2224], ["O", 0.7562, 0.6998, 0.3732], ["O", 0.0054, 0.7691, 0.4211], ["Ta", 0.7576, 0.0579, 0.7259], ["Si", 0.5736, 0.9339, 0.4236], ["O", 0.0344, 0.1705, 0.3299], ["O", 0.1144, 0.5199, 0.3374], ["Si", 0.2932, 0.6145, 0.7889], ["O", 0.2729, 0.9195, 0.6968], ["O", 0.1233, 0.782, 0.3301], ["O", 0.3665, 0.6627, 0.7323], ["Ta", 0.3758, 0.8439, 0.5395], ["O", 0.879, 0.0778, 0.2603], ["O", 0.8508, 0.3209, 0.5152], ["O", 0.3366, 0.5543, 0.2378], ["Si", 0.9622, 0.2381, 0.2865], ["Ta", 0.7447, 0.9503, 0.5589], ["O", 0.8441, 0.5775, 0.5614], ["O", 0.309, 0.3115, 0.4564], ["O", 0.0669, 0.6058, 0.2256], ["Ta", 0.3469, 0.1198, 0.7105], ["Ta", 0.7696, 0.9167, 0.836], ["O", 0.346, 0.6312, 0.5263], ["Ta", 0.5048, 0.6221, 0.5758], ["Ta", 0.5091, 0.5849, 0.2663], ["Si", 0.0592, 0.3338, 0.7608], ["O", 0.9636, 0.89, 0.3091], ["Ta", 0.2025, 0.2487, 0.3938], ["Si", 0.6716, 0.7819, 0.3681], ["O", 0.7184, 0.0737, 0.6011], ["O", 0.1759, 0.1048, 0.727], ["O", 0.1131, 0.0565, 0.4196], ["Si", 0.2158, 0.5514, 0.3892], ["Ta", 0.8732, 0.2309, 0.4551], ["O", 0.0998, 0.6903, 0.7284], ["O", 0.1821, 0.2171, 0.6016], ["O", 0.5777, 0.197, 0.8526], ["O", 0.5039, 0.4146, 0.279], ["H", 0.9839, 0.5274, 0.2112], ["H", 0.4931, 0.9069, 0.2533], ["H", 0.6551, 0.9949, 0.2458], ["H", 0.555, 0.1362, 0.2353], ["H", 0.7611, 0.0781, 0.9006], ["H", 0.7863, 0.2781, 0.875], ["H", 0.9138, 0.3109, 0.9092], ["H", 0.5791, 0.112, 0.844]]}, "structure_after_r2scan": {"lattice_angstrom": [[11.0, 0.0, 0.0], [-5.5, 9.526, 0.0], [0.0, 0.0, 25.663]], "sites_fractional": [["Mo", 0.2046, 0.7582, 0.0606], ["S", 0.8708, 0.4246, 0.0003], ["S", 0.8724, 0.4267, 0.1221], ["Mo", 0.3711, 0.0914, 0.0607], ["S", 0.0383, 0.7589, 0.9995], ["S", 0.038, 0.7586, 0.1215], ["Mo", 0.2048, 0.2582, 0.0605], ["S", 0.8711, 0.9249, 0.0], ["S", 0.8709, 0.9244, 0.1219], ["Mo", 0.3719, 0.5917, 0.0604], ["S", 0.0377, 0.2576, 0.9998], ["S", 0.0384, 0.2581, 0.1216], ["Mo", 0.5376, 0.9248, 0.0613], ["S", 0.2047, 0.5913, 0.9997], ["S", 0.2059, 0.5915, 0.1211], ["Mo", 0.5383, 0.425, 0.0603], ["S", 0.2045, 0.0913, 0.9997], ["S", 0.2043, 0.0915, 0.1215], ["Mo", 0.7045, 0.7583, 0.0607], ["S", 0.3715, 0.4248, 0.9995], ["S", 0.372, 0.425, 0.1214], ["Mo", 0.8711, 0.0914, 0.061], ["S", 0.5381, 0.7591, 0.9999], ["S", 0.5379, 0.7579, 0.1217], ["Mo", 0.7042, 0.2586, 0.0615], ["S", 0.3716, 0.9248, 0.9999], ["S", 0.3706, 0.9248, 0.1219], ["Mo", 0.8718, 0.5926, 0.0603], ["S", 0.5382, 0.2578, 0.9998], ["S", 0.5367, 0.2587, 0.1216], ["Mo", 0.0376, 0.9248, 0.0607], ["S", 0.7048, 0.5923, 0.9995], ["S", 0.7054, 0.5917, 0.1211], ["Mo", 0.0385, 0.4247, 0.0606], ["S", 0.7037, 0.0925, 0.0011], ["S", 0.7047, 0.0916, 0.1222], ["O", 0.6895, 0.7177, 0.542], ["O", 0.588, 0.7763, 0.4192], ["Ta", 0.8732, 0.7442, 0.571], ["O", 0.2284, 0.072, 0.5132], ["O", 0.9797, 0.8254, 0.5162], ["Si", 0.8886, 0.9722, 0.3099], ["O", 0.6625, 0.9648, 0.7961], ["Ta", 0.2622, 0.2523, 0.5285], ["Si", 0.7914, 0.3453, 0.3511], ["O", 0.4563, 0.2678, 0.7499], ["O", 0.431, 0.1542, 0.6483], ["Ta", 0.9256, 0.7034, 0.3546], ["O", 0.6196, 0.2721, 0.3484], ["O", 0.5305, 0.7974, 0.5753], ["Ta", 0.0413, 0.209, 0.6433], ["O", 0.5528, 0.191, 0.2418], ["Ta", 0.4678, 0.2105, 0.3026], ["O", 0.9633, 0.2918, 0.6069], ["O", 0.122, 0.3271, 0.7018], ["O", 0.3047, 0.6933, 0.3882], ["O", 0.4603, 0.0072, 0.5713], ["O", 0.8812, 0.225, 0.7548], ["O", 0.4342, 0.4133, 0.5513], ["O", 0.7082, 0.3004, 0.6082], ["O", 0.6231, 0.0877, 0.697], ["O", 0.3117, 0.2051, 0.348], ["O", 0.1481, 0.3391, 0.5236], ["Ta", 0.1168, 0.7088, 0.6538], ["Si", 0.5297, 0.557, 0.814], ["O", 0.3019, 0.7325, 0.2848], ["O", 0.8383, 0.3336, 0.4095], ["O", 0.009, 0.7818, 0.6279], ["O", 0.3805, 0.5651, 0.6357], ["O", 0.3577, 0.0123, 0.3046], ["O", 0.3723, 0.0238, 0.7782], ["Ta", 0.5188, 0.6502, 0.6928], ["O", 0.2661, 0.9222, 0.4107], ["O", 0.0866, 0.8641, 0.8008], ["O", 0.6253, 0.6283, 0.6353], ["O", 0.2785, 0.7253, 0.8139], ["O", 0.6313, 0.8406, 0.6994], ["O", 0.5588, 0.5678, 0.7511], ["Si", 0.1771, 0.4944, 0.5077], ["O", 0.5165, 0.6424, 0.3281], ["O", 0.2536, 0.4181, 0.3741], ["Ta", 0.3088, 0.8484, 0.3457], ["O", 0.7135, 0.0543, 0.4237], ["O", 0.876, 0.9205, 0.5968], ["O", 0.1243, 0.4647, 0.7861], ["O", 0.8356, 0.2552, 0.3125], ["O", 0.5528, 0.9478, 0.2289], ["O", 0.7213, 0.9718, 0.8968], ["Ta", 0.2131, 0.8216, 0.7715], ["O", 0.8922, 0.0631, 0.6796], ["Ta", 0.5857, 0.1204, 0.6248], ["O", 0.9907, 0.5249, 0.6398], ["O", 0.0956, 0.22, 0.7966], ["O", 0.8767, 0.9597, 0.7725], ["Ta", 0.1633, 0.5439, 0.2676], ["O", 0.9538, 0.9677, 0.8629], ["Ta", 0.8967, 0.4212, 0.5739], ["Ta", 0.1378, 0.9102, 0.4594], ["O", 0.3818, 0.5514, 0.8248], ["Ta", 0.443, 0.2224, 0.8208], ["O", 0.6563, 0.6994, 0.8407], ["O", 0.853, 0.2456, 0.8849], ["O", 0.4926, 0.892, 0.481], ["O", 0.7389, 0.8979, 0.3388], ["O", 0.075, 0.5297, 0.5413], ["O", 0.4989, 0.9398, 0.3723], ["Ta", 0.0686, 0.0371, 0.8028], ["O", 0.1376, 0.4973, 0.4476], ["O", 0.2205, 0.8179, 0.5067], ["O", 0.8502, 0.5098, 0.3363], ["O", 0.2572, 0.1341, 0.8402], ["O", 0.0208, 0.2231, 0.4289], ["O", 0.5206, 0.4161, 0.8385], ["O", 0.0616, 0.3356, 0.2558], ["O", 0.264, 0.7493, 0.6088], ["O", 0.829, 0.0496, 0.5082], ["O", 0.6231, 0.6537, 0.2241], ["O", 0.7407, 0.6745, 0.375], ["O", 0.9887, 0.7439, 0.4228], ["Ta", 0.7481, 0.0367, 0.7286], ["Si", 0.5626, 0.9099, 0.4236], ["O", 0.0065, 0.1369, 0.333], ["O", 0.0961, 0.4991, 0.3382], ["Si", 0.2853, 0.5914, 0.7889], ["O", 0.2683, 0.8971, 0.6982], ["O", 0.1085, 0.7618, 0.3325], ["O", 0.3588, 0.6384, 0.7322], ["Ta", 0.368, 0.8244, 0.5407], ["O", 0.8635, 0.0535, 0.2596], ["O", 0.8373, 0.2998, 0.5154], ["O", 0.3153, 0.5322, 0.2358], ["Si", 0.9436, 0.21, 0.2885], ["Ta", 0.7348, 0.9283, 0.5605], ["O", 0.8349, 0.5557, 0.5637], ["O", 0.2965, 0.2892, 0.4555], ["O", 0.0398, 0.5731, 0.2262], ["Ta", 0.3359, 0.0976, 0.711], ["Ta", 0.7617, 0.8977, 0.8391], ["O", 0.3377, 0.612, 0.5262], ["Ta", 0.4956, 0.6006, 0.5761], ["Ta", 0.482, 0.5469, 0.2639], ["Si", 0.0513, 0.3111, 0.7599], ["O", 0.9452, 0.8639, 0.3103], ["Ta", 0.1893, 0.2229, 0.3932], ["Si", 0.6458, 0.7444, 0.3661], ["O", 0.7066, 0.0483, 0.6046], ["O", 0.1628, 0.0785, 0.7262], ["O", 0.0961, 0.0324, 0.4213], ["Si", 0.2011, 0.5283, 0.3883], ["Ta", 0.8605, 0.2069, 0.4551], ["O", 0.0935, 0.6694, 0.7294], ["O", 0.1721, 0.1945, 0.601], ["O", 0.5711, 0.1763, 0.8526], ["O", 0.4715, 0.3709, 0.2706], ["H", 0.9796, 0.5115, 0.1984], ["H", 0.4773, 0.8695, 0.2474], ["H", 0.6398, 0.9534, 0.2397], ["H", 0.5529, 0.1023, 0.2348], ["H", 0.768, 0.0757, 0.9016], ["H", 0.7787, 0.2676, 0.8798], ["H", 0.9082, 0.3043, 0.9136], ["H", 0.5763, 0.0935, 0.8435]]}, "definitions": "The barrier for holes is the channel's valence edge less the insulator's, and that for electrons is the insulator's conduction edge less the channel's. By our own rule, the glass's valence edge passes over one filled level for every 20 anions, which in oxides usually puts it 0.2 to 0.7 eV under the highest, and with nitrogen can put it further. Its conduction edge passes over up to as many empty levels that are spread over fewer than ten atoms.", "run_times": ["r²SCAN and HSE06 on the channel in our DFT code, 2 runs (3 to 12 atoms): 8 to 30 s each on 16 vCPUs (AMD EPYC, Intel Xeon).", "melt, quench and vibrations of the glass with PET-MAD, 6 runs (104 atoms): 1,249 to 1,874 s each on 4 vCPUs (AMD EPYC, Intel Xeon).", "r²SCAN relaxation of the glass in our DFT code, 6 runs (104 atoms): 142 to 403 s each on 16 vCPUs (AMD EPYC, Intel Xeon).", "levels of the glass in our DFT code, once with HSE06 and twice with dielectric-dependent PBE0, 6 runs (104 atoms): 232 to 567 s each on 16 vCPUs (AMD EPYC, Intel Xeon).", "melt and quench of the film with PET-MAD, 16 runs (126 atoms): 1,244 to 2,056 s each on 4 vCPUs (AMD EPYC, Intel Xeon).", "relaxation of the sheet on the film with PET-MAD and D3, 16 runs (162 atoms): 260 to 736 s each on 4 vCPUs (AMD EPYC, Intel Xeon).", "r²SCAN+rVV10 relaxation of the stack in our DFT code, 16 runs (162 atoms): 72 to 241 s each on 16 vCPUs (AMD EPYC, Intel Xeon)."]}